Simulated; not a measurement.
{"material": "amorphous Al₂O₃", "defect": "Zn in place of Al", "method": "These results are calculated by density functional theory, in the hybrid HSE06 unless a key names another functional. The film is modelled by 6 periodic cells, with no surface, which were chosen from 8 for a low energy and a wide gap. First the learned potential PET-MAD-S 1.6 quenched them from the melt at about 60 K/ps, with springs to keep hot anions from pairing. r²SCAN then aged each by keeping whichever of over 100 local disturbances lowered it, and r²SCAN+rVV10 relaxed it to zero stress. Plain r²SCAN then relaxed its atoms once more. Each site is a random Al atom of a cell. The film only relaxes about the defect, and isn't melted or annealed with it, so an impurity that was there during growth may be bonded otherwise. Our plane-wave PAW DFT code relaxed each charge at fixed volume and spin, first in r²SCAN (500 eV) from distorted starts and from the neighbouring charges' structures, and then in HSE06 (450 eV) from the best of those, at the k-point (¼, ¼, ¼), with Γ too for the band edges. Spin–orbit coupling and zero-point motion are left out. Charged cells have Kumagai and Oba's correction, and vertical levels that of Gake et al., both in our own code, with the film's dielectric constants from perturbation theory in r²SCAN, at Γ in one to three of its cells.", "known_error": "In our tests, mostly on vacancies, H and main-group guests in oxides and nitrides, a site's thermodynamic level in HSE06 moved by 0.05 eV in VASP at the same structures (root mean square), by 0.2 in a cell four times as large, and by 0.2 with 60% more starts, which moved a mean of six sites by 0.1. Most hardly moved, and a few by 1 eV or more. Those starts moved HSE06's vertical levels by 0.4 eV, and formation energies in both HSE06 and r²SCAN by 0.2, apart from two sites in Si₃N₄. Where we compared them, HSE06's gaps of such cells lay from about 1.5 eV under measured ones (SiO₂ and AlN) to about 1 over (Nb₂O₅), so whether a level near an edge is in a real film's gap isn't settled.", "check_against_measurements": "In HSE06, eleven vertical levels in amorphous oxides were 0.9 eV from measured absorption, photoemission and detrapping energies (root mean square), which misses our bar of 0.6, though an absorption also has the attraction that these leave out. The error in a change was 1.2 eV, against 2.1 for predicting none. HSE06's thermodynamic levels in two silicate glasses failed against redox potentials in melts: under 80% of pairs were in order, and changes were worse than predicting none. A melt compensates each charge and these cells don't, and the errors follow the defect's charge, by about 1 eV for each unit.", "definitions": "A level is the Fermi level at which two relaxed charges are equal in energy, whatever barrier lies between them. A vertical level keeps the atoms of its first charge, and has no attraction between electron and hole. Each method's edges are its own highest filled and lowest empty levels of the same cell with nothing added. They can be tail states, and they and the film's own traps can lie on the miscoordinated atoms that a fast quench leaves. U is the level at which a charge gains an electron less that at which it loses one. It is given only at sites where every carrier is on or beside the defect, and the spin on the Zn changes in both steps with no bond between anions made or broken, so its mean needn't be the difference of the mean levels. A carrier counts as spread if under about half of it lies in a sphere of 15 atoms' volume. So small a cell can't hold a shallow, hydrogen-like state. A state with no unpaired electron is spin-restricted. Each method has its own state of each charge, which is the lowest that it found, except that one with a spread carrier has to be 0.7 eV lower to count, and one with a carrier trapped elsewhere 0.5 eV. Charges that weren't tried can be lower, as the film itself can trap further carriers. A bond is any contact within 0.45 Å of the covalent radii's sum that no third atom bridges at over 80°. Formation energies have the Fermi level at the method's own valence edge, and exchange atoms with hcp Zn and fcc Al. They leave out what the glass itself gained, where undoing the defect shows a gain. If the Zn held all the change, its formal valence would be the charge plus 3. An atom's spin or share is that in its Voronoi cell.", "charges_tried": ["0", "−1"], "site": "1 of 6", "place_angstrom": [8.69, 9.91, 3.99], "bonds_of_the_Al_that_was_there_in_r2scan": "O at 1.74, O at 1.76, O at 1.78, O at 1.83 Å", "the_host_cells_atoms_by_number_of_bonds_in_r2scan": {"Al": {"4": 16, "5": 25, "6": 3}, "O": {"3": 57, "4": 9}}, "structure_before_relaxing_made_from_the_r2scan_host": {"lattice_angstrom": [[10.449, 0.259, -0.019], [0.262, 10.756, 0.165], [-0.018, 0.166, 10.526]], "positions_angstrom": {"Al1": [6.58, 10.98, 6.12], "Al2": [1.52, 3.31, 2.31], "Al3": [10.37, 10.93, 10.51], "Al4": [8.77, 9.14, 6.63], "Al5": [0.96, 8.06, 4.69], "Al6": [7.98, 6.15, 5.68], "Al7": [7.41, 5.79, 0.95], "Al8": [1.61, 1.05, 4.25], "Al9": [6.87, 8.11, 9.58], "Al10": [3.22, 6.97, 6.41], "Al11": [0.59, 3.12, 9.96], "Al12": [7.49, 10.69, 8.89], "Al13": [1.97, 8.17, 0.34], "Al14": [7.81, 3.78, 6.49], "Al15": [9.69, 1.61, 2.25], "Al16": [3.84, 7.44, 8.91], "Al17": [6.01, 8.2, 6.85], "Al18": [8.77, 5.45, 8.91], "Al19": [4.64, 2.1, 4.0], "Al20": [2.36, 0.94, 8.54], "Al21": [9.95, 7.95, 9.27], "Al22": [9.3, 7.01, 3.03], "Al23": [0.28, 5.63, 0.72], "Al24": [6.92, 1.86, 1.5], "Al25": [3.53, 3.02, 10.41], "Al26": [8.29, 2.46, 8.82], "Al27": [2.07, 0.73, 1.0], "Al28": [0.48, 2.52, 6.94], "Al29": [1.43, 8.69, 7.69], "Al30": [2.34, 6.33, 3.1], "Al31": [4.79, 7.46, 1.51], "Al32": [3.37, 9.71, 3.6], "Al33": [5.03, 2.28, 7.23], "Al34": [3.55, 10.23, 6.75], "Al35": [7.92, 4.07, 3.42], "Al36": [2.69, 4.0, 5.0], "Al37": [4.94, 5.2, 5.42], "Al38": [5.03, 4.35, 2.28], "Al39": [3.0, 4.25, 7.91], "Al40": [9.11, 1.53, 5.36], "Al41": [6.05, 3.78, 9.64], "Al42": [5.94, 10.16, 3.1], "Al43": [8.3, 9.64, 1.15], "O44": [1.94, 4.58, 3.37], "O45": [7.37, 9.26, 7.85], "O46": [2.87, 2.28, 4.47], "O47": [5.61, 1.81, 5.51], "O48": [8.24, 3.07, 4.85], "O49": [7.26, 5.09, 9.97], "O50": [0.45, 1.38, 5.6], "O51": [5.01, 6.96, 5.99], "O52": [10.07, 8.86, 7.75], "O53": [2.48, 8.13, 3.67], "O54": [6.75, 4.95, 2.36], "O55": [8.8, 0.74, 9.12], "O56": [8.7, 5.3, 7.07], "O57": [3.09, 5.77, 5.11], "O58": [8.58, 5.74, 4.06], "O59": [0.42, 1.44, 0.49], "O60": [3.13, 1.2, 10.1], "O61": [4.38, 0.35, 3.52], "O62": [6.9, 3.4, 7.97], "O63": [2.2, 10.81, 2.81], "O64": [1.96, 10.34, 7.85], "O65": [0.55, 2.14, 3.14], "O66": [9.4, 3.76, 9.33], "O67": [7.03, 10.84, 1.94], "O68": [7.63, 7.79, 6.01], "O69": [8.44, 10.92, 6.26], "O70": [6.68, 4.94, 5.61], "O71": [0.93, 1.95, 8.52], "O72": [2.21, 3.86, 9.5], "O73": [0.57, 3.97, 1.0], "O74": [9.1, 6.2, 1.45], "O75": [1.55, 7.63, 6.25], "O76": [3.39, 8.48, 7.52], "O77": [3.28, 6.01, 8.01], "O78": [5.64, 2.51, 2.51], "O79": [9.16, 0.23, 1.28], "O80": [1.66, 3.81, 6.61], "O81": [7.11, 9.7, 10.31], "O82": [8.29, 7.22, 9.16], "O83": [4.59, 4.06, 4.02], "O84": [6.38, 7.2, 0.72], "O85": [4.09, 6.06, 2.31], "O86": [1.51, 6.75, 1.33], "O87": [4.86, 3.98, 0.5], "O88": [5.26, 9.76, 6.36], "O89": [4.51, 3.19, 8.81], "O90": [9.11, 2.58, 7.05], "O91": [0.46, 6.75, 3.66], "O92": [5.56, 7.6, 8.55], "O93": [9.7, 9.16, 10.57], "O94": [8.35, 2.8, 2.16], "O95": [4.81, 8.87, 2.59], "O96": [3.57, 1.15, 7.28], "O97": [8.56, 8.64, 2.68], "O98": [4.19, 3.9, 6.51], "O99": [6.98, 2.36, 10.28], "O100": [3.71, 7.99, 10.61], "O101": [1.62, 10.07, 10.91], "O102": [6.21, 0.95, 7.76], "O103": [2.65, 10.26, 5.2], "O104": [9.19, 0.72, 3.74], "O105": [2.79, 2.45, 1.48], "O106": [7.01, 10.05, 4.48], "O107": [9.82, 9.03, 5.05], "O108": [10.35, 6.18, 9.54], "O109": [1.44, 7.9, 9.27], "Zn110": [8.69, 9.91, 3.99]}}, "gap_in_hse06_ev": 5.67, "gap_in_r2scan_ev": 4.57, "levels": [{"charges": "0/−1", "above_valence_edge_in_hse06_ev": 1.0, "below_conduction_edge_in_hse06_ev": 4.68, "above_valence_edge_in_r2scan_ev": 0.5, "notes_on_hse06": ["Here the spin changes on the atoms beside the Zn, and hardly on the Zn itself."]}], "vertical_levels": [{"from_charge": "0", "to_charge": "−1", "above_valence_edge_in_hse06_ev": 2.41, "below_conduction_edge_in_hse06_ev": 3.26}], "states_in_hse06": [{"charge": "0", "unpaired_electrons": 1, "carriers": "on or beside the defect", "lowest_of_the_charges_tried_at_fermi_levels": "below 1.00 eV", "formation_energy_in_r2scan_ev": 6.13, "bonds_of_the_added_Zn": "O at 1.84, O at 1.91, O at 1.94, O at 2.07 Å", "atoms_with_most_spin": [{"atom": "O106", "spin": 0.61, "from_the_added_atom_angstrom": 2.1, "bonds": "Al at 1.79, Al at 1.95, Zn at 2.07 Å"}, {"atom": "O88", "spin": 0.23, "from_the_added_atom_angstrom": 4.2, "bonds": "Al at 1.83, Al at 1.84, Al at 1.88 Å"}], "other_minima": [{"uncorrected_energy_over_this_in_hse06_ev": 0.13, "unpaired_electrons": 1}], "unpaired_electrons_tried_in_either_method": [1], "starts": {"HSE06": 3, "r²SCAN": 8}, "largest_force_ev_per_angstrom": 0.026, "relaxed_positions_of_atoms_that_moved_over_0.15_angstrom": {"O97": [8.43, 8.48, 2.56], "O106": [6.81, 10.04, 4.56]}}, {"charge": "−1", "unpaired_electrons": 0, "lowest_of_the_charges_tried_at_fermi_levels": "above 1.00 eV", "formation_energy_in_r2scan_ev": 6.63, "correction_included_in_hse06_ev": 0.2, "bonds_of_the_added_Zn": "O at 1.87, O at 1.93, O at 1.94, O at 1.98 Å", "unpaired_electrons_tried_in_either_method": [0], "starts": {"HSE06": 1, "r²SCAN": 6}, "largest_force_ev_per_angstrom": 0.033, "relaxed_positions_of_atoms_that_moved_over_0.15_angstrom": {"O97": [8.45, 8.47, 2.52], "O104": [9.33, 0.78, 3.79]}}]}